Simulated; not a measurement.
{"formula": "C4H8Li2O8", "space_group": "P-1", "property": "surface energy and band edges", "of": {"face": "(0 1 2)", "termination": "CHO2, with LiC2H3O at 0.19 Å beneath it as cut"}, "method": {"name": "r²SCAN+rVV10 on a slab, with HSE06 for the band edges that are marked so", "program": "dft", "known_error": "In our tests on ten faces, ionisation energies were on average 0.4 eV off in HSE06 and 0.8 in r²SCAN, and up to 1.1 and 1.7 too low (MgO), and seven faces' affinities 0.3 and 0.4 eV off on average, and up to 0.9 and 1.2; the surface energy is untested."}, "notes": ["The band edges are the crystal's own, and leave out the face's states in the gap.", "Layers, chains or molecules can stay where the learned potential left them, with forces under the limit, so the outer atoms' moves are unsure.", "The slab is bare and stoichiometric. A learned potential (PET-OMat) chose its cut and starting positions, from which r²SCAN+rVV10 relaxed it, with its middle held. A reconstruction may have been missed.", "The remaining notes are on the crystal's structure and ground state.", "The gap in r²SCAN+rVV10 is typically 20 to 30% too narrow, by our tests."], "caution": "Some of these results are doubtful; see the notes after them.", "structure": {"cell": {"a": 6.07, "b": 7.18, "c": 8.918, "alpha": 103.93, "beta": 91.16, "gamma": 100.55}, "sites": [["Li", "2i", 0.1472, 0.3957, 0.395], ["Li", "2i", 0.1608, 0.0025, 0.7727], ["H", "2i", 0.0984, 0.2337, 0.1085], ["H", "2i", 0.1371, 0.7062, 0.8523], ["H", "2i", 0.1344, 0.5829, 0.1282], ["H", "2i", 0.2226, 0.1633, 0.5191], ["H", "2i", 0.2565, 0.9187, 0.1267], ["H", "2i", 0.4497, 0.3071, 0.5526], ["H", "2i", 0.4684, 0.4872, 0.1985], ["H", "2i", 0.4582, 0.0728, 0.3495], ["C", "2i", 0.1028, 0.7469, 0.3566], ["C", "2i", 0.2496, 0.6754, 0.2253], ["C", "2i", 0.3807, 0.8447, 0.1669], ["C", "2i", 0.4948, 0.2369, 0.9741], ["O", "2i", 0.0096, 0.1282, 0.6586], ["O", "2i", 0.0128, 0.7554, 0.812], ["O", "2i", 0.1002, 0.6702, 0.4693], ["O", "2i", 0.2851, 0.1837, 0.9679], ["O", "2i", 0.3381, 0.2349, 0.4668], ["O", "2i", 0.3872, 0.5641, 0.2811], ["O", "2i", 0.3858, 0.6446, 0.9132], ["O", "2i", 0.4654, 0.0236, 0.7185]], "relaxed_in": "r²SCAN+rVV10", "starting_structure": "a measured one from the Crystallography Open Database", "slab": {"atoms": 264, "thickness_A": 19.8, "surface_cell": {"a": 6.07, "b": 18.64, "gamma": 97.5}}}, "values": {"surface_energy_J_per_m2": 0.71, "ionisation_energy_eV": 7.29, "electron_affinity_eV": 2.15, "ionisation_energy_hse06_eV": 8.1, "electron_affinity_hse06_eV": 1.66, "gap_at_face_eV": 1.63, "filled_surface_states_above_valence_top_eV": 2.37, "empty_surface_states_below_conduction_bottom_eV": 1.14, "tensile_surface_stress_averaged_over_directions_N_per_m": -0.1, "outer_atoms_move_out_from_slab_middle_A": {"O": {"least": -0.9, "greatest": -0.13}, "C": -0.73, "H": -0.51}}, "ground_state": {"method": "r²SCAN+rVV10", "program": "dft", "energy_above_hull_meV_per_atom": 91, "magnetic_order": "none"}, "notes_on_the_results": {"notes": ["Relaxing forms new H–O bonds of 0.97 Å in place of severed ones.", "It moves H atoms by up to 2.9 Å, so the values are of a face that has rearranged, and may no longer end as it was cut.", "The face's states suggest that broken C–C bonds are left dangling, and a face that rebonds can have a far lower energy and other band edges.", "The cut breaks 3.6 Li–O (1.95 to 2.03 Å), 1.8 C–C (1.53 Å), 1.8 H–C (1.10 Å) and 1.8 H–O (1.00 Å) bonds per nm², besides 1.8 H···O (1.65 Å) hydrogen bonds, for the two new faces together.", "Another cut of this face, which the learned potential puts about as low or lower, wasn't calculated to the end or failed a check."]}, "run_times": {"this_property": ["The learned potential PET-OMat, first guess at the structure, which DFT may not use (44 atoms): 16 s on 4 vCPUs (Intel Xeon).", "The learned potential PET-OMat, screening and relaxations of candidate slabs, 5 runs: from 12 s (at most 128 atoms) to 18 min (at most 200 atoms, 1 face) on 16 vCPUs, summing to 59 min.", "r²SCAN+rVV10 relaxation in a fixed cell, 7 runs (cell with vacuum): from 31 s (88 atoms, 6 k-points, 9 steps) to 3.9 min (264 atoms, 3 k-points, 13 steps) on 16 vCPUs, summing to 10 min.", "r²SCAN+rVV10 single point, 13 runs: from 8 s (44 atoms, 36 k-points) to 82 s (264 atoms, 8 k-points, cell with vacuum) on 16 vCPUs, summing to 6.9 min.", "r²SCAN+rVV10 single point with band energies, 5 runs: from 5 s (44 atoms, 24 k-points, bands at 1 k-point) to 2.4 min (220 atoms, 6 k-points, bands at 17 k-points, cell with vacuum) on 16 vCPUs, summing to 5.6 min.", "HSE06 single point with band energies (44 atoms, 18 k-points, bands at 3 k-points): 28 s on 16 vCPUs (AMD EPYC).", "HSE06 single point, 3 runs (cell with vacuum): from 28 s (88 atoms, 4 k-points) to 1.9 min (176 atoms, 2 k-points) on 16 vCPUs, summing to 3.6 min.", "Together these used 23 vCPU-hours.", "These runs were for 4 cuts of its faces together."]}}